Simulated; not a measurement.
{"formula": "Cs2NaCo(CN)6", "space_group": "P2_1/c", "property": "dielectric response", "method": {"name": "r²SCAN perturbation theory, at 0 K", "program": "dft", "known_error": "In our tests against measurements, in r²SCAN, electronic permittivities under 5, in transition metals' compounds, were typically 10% off (4 crystals), and static ones under 20 were 4% off (85, mostly measured at room temperature)."}, "notes": ["The indices and the reflectance, at normal incidence, hold well below the gap and above the vibrations, and the polarisability is by Clausius and Mossotti's relation. A single permittivity is a mean over directions, and the single index and the reflectance follow from the mean electronic permittivity. The principal indices are listed lowest first, and the birefringence is their spread.", "Tensors have x along a and y in the plane of a and b, and a Born tensor is that of the atom at its site's listed position, with a row for each direction of the field. An element's sites are numbered in the structure's order.", "The listed frequencies are harmonic, at Γ and transverse, with each degenerate set given once. Stability away from Γ wasn't calculated.", "The remaining notes are on the crystal's structure and ground state.", "The gap in r²SCAN is typically 20 to 30% too narrow, by our tests.", "r²SCAN puts the magnetic metals Cr, Fe and Co too low in energy beside many of their compounds, so this crystal's energy above the hull may be too high."], "values": {"static_permittivity": 5.53, "electronic_permittivity": 2.47, "ionic_permittivity": 3.06, "refractive_index": 1.57, "principal_refractive_indices": [1.57, 1.572, 1.578], "birefringence": 0.008, "reflectance_below_the_gap": 0.05, "electronic_polarisability_Å3_per_formula_unit": 24.3, "static_permittivity_tensor": [[5.49, 0, 0], [0, 5.38, 0], [0, 0, 5.73]], "electronic_permittivity_tensor": [[2.48, 0, 0.01], [0, 2.47, 0], [0.01, 0, 2.48]], "born_charges_e": [{"site": "Cs", "mean": 1.26, "tensor": [[1.26, 0.07, 0.04], [0.07, 1.25, 0.03], [-0.03, 0.07, 1.27]]}, {"site": "Na", "mean": 1.33, "tensor": [[1.31, 0.1, -0.12], [-0.1, 1.35, 0.02], [0.1, 0.03, 1.34]]}, {"site": "Co", "mean": -0.84, "tensor": [[-0.84, 0.01, 0.01], [-0.04, -0.84, 0.05], [-0.03, 0, -0.85]]}, {"site": "C1", "mean": 0.38, "tensor": [[0.57, -0.28, 0.07], [-0.26, 0.37, -0.05], [0.08, -0.05, 0.19]]}, {"site": "C2", "mean": 0.4, "tensor": [[0.39, -0.29, 0.04], [-0.28, 0.59, -0.07], [0.05, -0.09, 0.2]]}, {"site": "C3", "mean": 0.39, "tensor": [[0.2, 0.02, -0.11], [0.02, 0.19, -0.07], [-0.1, -0.02, 0.78]]}, {"site": "N1", "mean": -0.88, "tensor": [[-1.09, 0.28, -0.05], [0.27, -0.85, 0.07], [-0.08, 0.05, -0.7]]}, {"site": "N2", "mean": -0.9, "tensor": [[-0.85, -0.29, -0.08], [-0.27, -1.14, -0.14], [-0.09, -0.11, -0.71]]}, {"site": "N3", "mean": -0.89, "tensor": [[-0.72, 0, 0.14], [0.04, -0.68, 0.07], [0.14, 0.06, -1.27]]}], "infrared_active_frequencies_cm-1": [33, 42, 42, 56, 61, 62, 66, 66, 81, 110, 110, 115, 116, 127, 135, 135, 144, 153, 156, 161, 167, 193, 194, 198, 198, 207, 221, 435, 436, 437, 438, 440, 442, 465, 465, 466, 466, 468, 468, 586, 586, 588, 588, 588, 590, 2178, 2178, 2179, 2179, 2181, 2183], "permittivity_that_each_adds": [0.07, 0.17, 0.1, 0.6, 0.05, 0.59, 0.48, 0.19, 0.0, 0.01, 0.0, 0.0, 0.0, 0.0, 0.01, 0.0, 0.0, 0.04, 0.11, 0.06, 0.11, 0.1, 0.13, 0.02, 0.03, 0.1, 0.0, 0.01, 0.01, 0.01, 0.01, 0.01, 0.0, 0.0, 0.0, 0.0, 0.0, 0.0, 0.0, 0.0, 0.0, 0.0, 0.0, 0.0, 0.0, 0.0, 0.0, 0.0, 0.0, 0.0, 0.0], "other_optical_frequencies_cm-1": [35, 37, 43, 46, 49, 54, 58, 62, 68, 99, 110, 117, 120, 136, 158, 159, 160, 170, 346, 347, 348, 348, 351, 353, 428, 428, 430, 431, 434, 436, 508, 508, 510, 510, 511, 512, 2189, 2190, 2191, 2194, 2215, 2215], "highest_polar_longitudinal_frequency_cm-1": 2186}, "structure": {"cell": {"a": 7.474, "b": 7.702, "c": 13.078, "beta": 124.71}, "sites": [["Cs", "4e", 0.2366, 0.0492, 0.75], ["Na", "2a", 0, 0, 0], ["Co", "2d", 0.5, 0, 0.5], ["C", "4e", 0.2778, 0.1418, 0.479], ["C", "4e", 0.3338, 0.6976, 0.9757], ["C", "4e", 0.3737, 0.0084, 0.3288], ["N", "4e", 0.1388, 0.2295, 0.465], ["N", "4e", 0.2299, 0.6796, 0.4593], ["N", "4e", 0.2956, 0.0158, 0.2225]], "relaxed_in": "r²SCAN", "starting_structure": "a calculated one from the Materials Project"}, "ground_state": {"method": "r²SCAN", "program": "dft", "energy_above_hull_meV_per_atom": 27, "magnetic_order": "none"}, "notes_on_the_results": {"notes": ["Of the 3.06 that the ions add to the mean permittivity, 0.60 comes from the vibration at 56 cm⁻¹ (kinetic energy 37% Cs, 24% N, 18% C and 16% Co), 0.59 from that at 62 cm⁻¹ (47% Cs, 18% N, 16% C and 14% Co) and 0.48 from that at 66 cm⁻¹ (52% Cs, 16% N, 14% C and 13% Co). The lowest vibration that adds 0.1 or more is at 42 cm⁻¹ (78% Cs), and adds 0.17. The polar vibrations' mean frequency, weighted by what each adds and taken over inverse squares, is 66 cm⁻¹. That leaves out those under 42 cm⁻¹, which together add only 0.07.", "The lowest optical vibration's kinetic energy is 81% Cs, and the highest one's 57% C and 43% N.", "The structure's symmetry forbids piezoelectricity."]}, "run_times": {"this_property": ["r²SCAN DFPT Γ-point phonons, permittivity and Born charges with their ground state (32 atoms, 18 k-points, further k-points of its own for the field's response): 2.4 min on 16 vCPUs (Intel Xeon)."]}}